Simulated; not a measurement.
{"formula": "Cs2Dy2NpS6", "space_group": "C2/m", "property": "magnetic ground state among collinear orders", "method": {"name": "r²SCAN+rVV10", "program": "our DFT code", "known_error": "On compounds of Ce, Yb and the actinides in our tests, it told rightly whether a magnet has a net moment or is an antiferromagnet in 29 of 41, and gave moments to 30 of 43 that have no magnetic order."}, "notes": ["The moments are spins alone, and a site's is that within a sphere whose radius is about 0.4 of its atom's shortest bond.", "The values with spin–orbit coupling rest on a further run, with no atom moved and the spins started along c. All the others leave it out. That run, and the one without it on the same k-points, are VASP's in r²SCAN, since our DFT code can't add it with our PAW files that hold 4f electrons in the core. VASP's hold them there too. A small change in an actinide's spin doesn't show that the coupling matters little.", "Dy is calculated as trivalent, with its 4f electrons held in the core, so their moment and levels are left out. Its PAW file is pslibrary's, regenerated with an added f projector that was set by agreement with VASP.", "A partly filled 5f shell has several states in r²SCAN, and a calculation can end in one that is up to 0.1 eV per atom above the lowest, with another gap and another ranking of the magnetic orders.", "The moments on neptunium are the spins alone, without the orbital moment, which opposes the spin and is usually as large or larger. The real moments on neptunium, and their order, may be quite different, or they may vanish.", "r²SCAN puts the filled 5f levels of neptunium too high and the empty ones too low, so the real gap may be much wider than r²SCAN's.", "With spin–orbit coupling a gap in r²SCAN+rVV10 is usually too narrow, so it needn't be nearer the real one than the gap without.", "The ground state's values with spin–orbit coupling are our DFT code's without it, plus the changes that VASP finds in r²SCAN, since our DFT code can't add it with our PAW files that hold 4f electrons in the core.", "The nearest spins form triangles, whose three spins can't all be opposed. So a non-collinear order, which this search leaves out, may be lower."], "caution": "Some of these results are doubtful; see the notes after them.", "structure": {"cell": {"a": 6.935, "b": 12.01, "c": 8.503, "beta": 106.14}, "sites": [["Cs", "4g", 0, 0.1686, 0], ["Dy", "4h", 0, 0.3335, 0.5], ["Np", "2c", 0, 0, 0.5], ["S", "4i", 0.2676, 0, 0.3216], ["S", "8j", 0.225, 0.1648, 0.6786]], "relaxed_in": "r²SCAN+rVV10", "starting_structure": "a calculated one from the Alexandria database"}, "values": {"magnetic_order_without_4f_moments": "antiferromagnetic", "kind_of_order_is_decided_in_this_method": false, "net_moment_without_4f_moments_μB_per_formula_unit": 0.0, "site_moments_without_4f_moments_μB": {"Np": [2.93, -2.93]}, "with_spin_orbit": {"sizes_of_spin_moments_without_4f_moments_μB": {"Np": 2.8}}, "without_it_on_the_same_k_points": {"sizes_of_spin_moments_without_4f_moments_μB": {"Np": 2.93}}, "list_of_orders": [{"order": "the ground state's order (spins opposed in 2/3 of the Np–Np pairs at 6.93 Å and all at 8.50 Å)", "energy_meV_per_magnetic_atom": -0.6}, {"order": "spins opposed in 2/3 of the Np–Np pairs at 6.93 Å and none at 8.50 Å", "energy_meV_per_magnetic_atom": -0.6}, {"order": "parallel spins", "energy_meV_per_magnetic_atom": 0}, {"order": "spins opposed in none of the Np–Np pairs at 6.93 Å and all at 8.50 Å", "energy_meV_per_magnetic_atom": 0.0}]}, "ground_state": {"method": "r²SCAN+rVV10", "program": "our DFT code", "energy_above_hull_meV_per_atom": 0}, "notes_on_the_results": {"notes": ["By their coarse meshes of k-points, the list's energies can be several meV off.", "The magnetic order is undecided, since the lowest states are too close to rank with confidence. One of them has a net moment of 3.0 μB per formula unit, and the values are for another. Spins are opposed in 2/3 of the Np–Np pairs at 6.93 Å and in all at 8.50 Å. The spins form alternating (1 1 −1) layers, 5.4 Å apart. With its spins parallel, the net moment is 3.00 μB per formula unit, which counts the spin outside the spheres too.", "This is the lowest state found from seven collinear starts. The list's distances and energies, per Np, are from rougher runs with fewer k-points, on the structure relaxed from parallel spins. With the full k-points, and relaxed only where that promised a gain, this state lies 0.4 meV per Np below parallel spins. Relaxing this order promised next to no gain, so its structure is the one to which the parallel start relaxed. The gap depends on the order: in r²SCAN+rVV10 and on the same k-points, another state, with a net moment of 3.0 μB per formula unit, has a gap that is 0.10 eV narrower. The list leaves out the state without moments, which lies at +2295.", "The ground state's band edges weren't searched for again with spin–orbit coupling, so its gap with that may be too wide."]}}